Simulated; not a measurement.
{"material": "Fddd TiSi₂(111) on P4₂/mnm Ti₂N(111)", "family": "joints between two conductors", "design": {"substrate": "Ti2N", "film": "TiSi2", "fit": 1}, "method": "One abrupt interface between two stoichiometric slabs in vacuum, at 0 K, with the film strained to the substrate. Each crystal was relaxed beforehand in r²SCAN+rVV10 in VASP. The learned potential PET-MAD ranked its faces and endings, and with D3 chose the arrangement, and but for a ferromagnet set the film's thinning and inner displacements and each slab's far face, which DFT holds as they are. r²SCAN+rVV10 in our DFT code (PAW, 480 eV, dipole correction) relaxed up to 6 Å on each side of the interface, and the same atoms of each slab alone, for up to three pairs of endings. The values are those of the pair with the highest work of separation less what its two cuts cost in the potential.", "check_against_measurements": {"summary": "The works were compared with published values for 30 pairs. The 6 pairs of solid elements, whose values rest on estimated surface energies, were 0.27 J/m² off (root mean square), but the 24 of a metal on a carbide, nitride or boride, mostly measured as liquid drops and then raised by 28% (the median by which the solid metals' calculated surface energies exceed their liquids' measured surface tensions), were 1.3 J/m² too high on average, and their differences hardly beat predicting none (1.15 against 1.26 J/m²). The work functions of 41 faces, nearly all of elements, were 0.31 eV off, and 0.11 eV too low on average. Works between other compounds, and the distance, are unchecked. About a fifth of the library was added after this comparison: most of its magnets, ordered alloys and semimetals, every crystal of over 24 atoms, and those with Pr, Nd or a noble gas.", "properties": {"work of separation": {"bar": "missed, with an error in a change of 1.18 J/m², against a bar of 0.45 and 1.44 for predicting no change", "least_change_taken_as_resolved": "1.45 J/m²"}, "contact potential": {"bar": "missed, with an error in a change of 0.41 eV, against a bar of 0.30 and 0.82 for predicting no change", "least_change_taken_as_resolved": "0.45 eV"}}}, "known_limit": "Where a line on other endings gives only their values, their warnings weren't printed. Such an ending may have a field, charge in its bands, next to no gap or rearranged atoms, as about half of those in a test of junctions did.", "warnings": ["Nothing tests whether the two crystals would react, or whether this interface could be grown. Other faces, endings or oxygen contents can give very different values."], "caution": "Some of these results are doubtful; see the notes after them.", "substrate": {"formula": "Ti2N", "space_group": "P4_2/mnm", "lattice_lengths_A": [4.933, 4.933, 3.024], "face": "(111)", "cells_in_the_ending": 1, "outer_planes_before_relaxing": "Ti₃N, Ti at 0.4 Å, N at 1.4 Å, Ti₃N at 2.4 Å", "bare_work_function_eV": 4.38}, "film": {"formula": "TiSi2", "space_group": "Fddd", "lattice_lengths_A": [4.777, 8.226, 8.508], "face": "(111)", "cells_in_the_ending": 1, "outer_planes_before_relaxing": "Si, Si at 0.9 Å, Ti at 1.3 Å, Ti at 2.2 Å", "bare_work_function_eV": 4.57}, "fit": "3 cells of TiSi₂(111) on 2 of Ti₂N(111), with [01-1] along [01-1], in 64.4 Å² and 144 atoms; the film is strained by −2.2% and −2.4% in the plane and +1.1% along its normal", "values": {"work_of_separation_J_per_m2": 3.33, "shortest_distance_across_A": 1.91, "contact_potential_eV": 0.19}, "standard_errors": {}, "definitions": {"work_of_separation_J_per_m2": "The energy to part the interface into two relaxed slabs, with the film still strained.", "shortest_distance_across_A": "The shortest distance between an atom of the substrate and one of the film.", "contact_potential_eV": "The film's work function less the substrate's, on the bare faces that join."}, "search": ["the learned potential PET-MAD, with D3's dispersion, relaxed 32 placings of 2 pairs of endings, and has a work of separation of 3.93 J/m² for this one", "Ti₂N ends, before relaxing and in one cell of its face, in Ti₃N, Ti at 0.4 Å, N at 1.4 Å, Ti₃N at 2.4 Å", "TiSi₂ ends, before relaxing and in one cell of its face, in Si, Si at 0.9 Å, Ti at 1.3 Å, Ti at 2.2 Å"], "other_endings": ["in the same DFT with Ti₂N ending in N, Ti₃N at 1.1 Å, Ti at 1.4 Å, N at 2.3 Å, which ranks 0.59 J/m² behind: contact potential +0.48 eV and work of separation 2.74 J/m²"], "bonding": "shortest distance across 1.91 Å (Si–N, the film's atom first); contacts within 1.17 times their covalent radii and 0.7 Å of both atoms' shortest: Si–N 1.6 per nm² at 1.91 Å, Si–Ti 26.4 per nm² at 2.40–2.92 Å, Ti–Ti 4.7 per nm² at 2.84–2.93 Å", "structure": {"cell_A": [[5.786, 0.0, 0.0], [2.626, 11.132, 0.0], [0.0, 0.0, 43.2]], "symbols": "N Ti Ti Ti N Ti N Ti Ti Ti N Ti N Ti Ti Ti N Ti N Ti Ti Ti N Ti N Ti Ti Ti N Ti N Ti Ti Ti N Ti N Ti Ti Ti N Ti N Ti Ti Ti N Ti N Ti Ti Ti N Ti N Ti Ti Ti N Ti N Ti Ti Ti N Ti N Ti Ti Ti N Ti Si Si Ti Ti Si Si Si Si Ti Ti Si Si Si Si Ti Ti Si Si Si Si Ti Ti Si Si Si Si Ti Ti Si Si Si Si Ti Ti Si Si Si Si Ti Ti Si Si Si Si Ti Ti Si Si Si Si Ti Ti Si Si Si Si Ti Ti Si Si Si Si Ti Ti Si Si Si Si Ti Ti Si Si", "substrate_atoms": 72, "positions_from_the_learned_potential_A": [[6.29, 3.99, 7.61], [5.03, 0.56, 8.41], [4.72, 3.4, 8.55], [2.23, 0.09, 8.55], [3.46, 1.75, 8.33], [1.82, 3.0, 8.63], [4.77, 5.14, 9.62], [3.5, 1.73, 10.54], [3.08, 4.63, 10.73], [0.59, 1.34, 10.73], [1.83, 2.98, 10.71], [5.99, 4.22, 11.0], [4.74, 0.79, 11.89], [1.91, 2.93, 12.81], [3.09, 0.26, 13.02], [4.81, 2.52, 13.02], [6.05, 4.17, 13.02], [4.41, 5.41, 13.24], [3.16, 1.98, 14.17], [6.12, 4.12, 15.1], [1.52, 1.45, 15.29], [3.23, 3.73, 15.27], [4.48, 5.37, 15.33], [4.42, 1.05, 15.5], [1.6, 3.2, 16.41], [4.54, 5.29, 17.42], [5.81, 2.61, 17.58], [1.63, 4.96, 17.52], [4.49, 0.98, 17.58], [2.94, 2.3, 17.68], [5.9, 4.38, 18.72], [4.37, 0.77, 19.68], [4.51, 3.52, 19.87], [1.64, 0.73, 19.67], [2.97, 2.26, 19.66], [1.68, 3.75, 20.0], [4.71, 9.55, 7.61], [3.45, 6.13, 8.41], [3.14, 8.96, 8.55], [6.43, 5.66, 8.55], [1.88, 7.32, 8.33], [6.03, 8.56, 8.63], [3.19, 10.71, 9.62], [1.92, 7.3, 10.54], [7.28, 10.2, 10.73], [4.8, 6.9, 10.73], [6.04, 8.55, 10.71], [4.41, 9.79, 11.0], [3.16, 6.36, 11.89], [6.12, 8.49, 12.81], [1.51, 5.82, 13.02], [3.23, 8.09, 13.02], [4.47, 9.74, 13.02], [2.83, 10.98, 13.24], [7.37, 7.55, 14.17], [4.54, 9.69, 15.1], [5.73, 7.01, 15.32], [7.42, 9.28, 15.29], [2.89, 10.93, 15.29], [2.85, 6.63, 15.53], [5.78, 8.75, 16.45], [2.93, 10.87, 17.35], [4.12, 8.23, 17.6], [5.81, 10.49, 17.58], [2.91, 6.56, 17.63], [7.03, 7.8, 17.76], [4.16, 10.0, 18.75], [2.97, 6.6, 19.74], [2.45, 9.4, 19.72], [5.85, 6.11, 19.94], [6.97, 7.77, 19.77], [5.37, 9.23, 20.22], [2.9, 6.58, 35.59], [3.6, 3.02, 35.01], [1.7, 4.5, 34.62], [4.64, 5.24, 33.84], [5.61, 2.95, 33.23], [2.77, 3.71, 32.49], [6.6, 5.2, 32.19], [3.8, 5.94, 31.24], [4.74, 3.67, 30.89], [1.88, 4.43, 30.01], [5.66, 5.87, 29.65], [5.78, 2.91, 28.74], [3.85, 4.41, 28.44], [6.78, 5.16, 27.52], [4.77, 6.6, 27.16], [4.89, 3.64, 26.27], [2.86, 5.08, 25.92], [5.85, 5.83, 25.01], [1.06, 3.62, 24.68], [4.02, 4.4, 23.88], [4.91, 2.06, 23.44], [5.02, 6.63, 22.64], [5.88, 4.23, 22.11], [3.48, 4.91, 21.51], [5.89, 2.86, 35.59], [3.42, 10.45, 35.01], [4.68, 0.79, 34.62], [1.83, 1.53, 33.84], [5.43, 10.37, 33.23], [5.75, 0.0, 32.49], [3.79, 1.49, 32.19], [0.99, 2.23, 31.24], [4.56, 11.09, 30.89], [4.86, 0.72, 30.01], [2.86, 2.16, 29.65], [5.6, 10.33, 28.74], [1.05, 0.7, 28.44], [3.98, 1.45, 27.52], [1.96, 2.89, 27.16], [4.71, 11.06, 26.27], [5.85, 1.36, 25.91], [2.97, 2.1, 25.01], [6.69, 11.02, 24.67], [1.21, 0.64, 23.8], [4.85, 9.47, 23.5], [2.22, 2.79, 22.58], [2.91, 0.29, 21.99], [5.99, 1.84, 21.29], [5.71, 10.29, 35.59], [6.41, 6.74, 35.01], [4.5, 8.22, 34.62], [7.44, 8.95, 33.84], [2.63, 6.66, 33.23], [5.57, 7.42, 32.49], [3.62, 8.91, 32.19], [6.6, 9.65, 31.24], [1.75, 7.38, 30.89], [4.68, 8.14, 30.01], [2.68, 9.58, 29.65], [2.8, 6.62, 28.74], [6.66, 8.12, 28.44], [3.8, 8.87, 27.52], [7.57, 10.31, 27.16], [1.92, 7.35, 26.3], [5.68, 8.79, 25.97], [2.87, 9.56, 25.0], [3.87, 7.33, 24.7], [6.86, 8.1, 24.0], [1.96, 5.82, 23.26], [7.8, 10.33, 22.46], [3.49, 8.33, 21.77], [6.99, 7.89, 21.62]], "relaxed_positions_A": [[6.29, 3.99, 7.61], [5.03, 0.56, 8.41], [4.72, 3.4, 8.55], [2.23, 0.09, 8.55], [3.46, 1.75, 8.33], [1.82, 3.0, 8.63], [4.77, 5.14, 9.62], [3.5, 1.73, 10.54], [3.08, 4.63, 10.73], [0.59, 1.34, 10.73], [1.83, 2.98, 10.71], [5.99, 4.22, 11.0], [4.74, 0.79, 11.89], [1.91, 2.93, 12.81], [3.09, 0.26, 13.02], [4.81, 2.52, 13.02], [6.05, 4.17, 13.02], [4.41, 5.41, 13.24], [3.16, 1.98, 14.17], [6.12, 4.12, 15.1], [1.53, 1.45, 15.29], [3.23, 3.73, 15.27], [4.48, 5.37, 15.33], [4.43, 1.05, 15.51], [1.6, 3.2, 16.42], [4.54, 5.31, 17.42], [5.8, 2.64, 17.59], [1.63, 4.96, 17.53], [4.51, 0.98, 17.57], [2.94, 2.29, 17.7], [5.89, 4.39, 18.73], [4.4, 0.79, 19.68], [4.43, 3.57, 19.88], [1.64, 0.71, 19.73], [2.96, 2.23, 19.69], [1.61, 3.67, 20.01], [4.71, 9.55, 7.61], [3.45, 6.13, 8.41], [3.14, 8.96, 8.55], [6.43, 5.66, 8.55], [1.88, 7.32, 8.33], [6.03, 8.56, 8.63], [3.19, 10.71, 9.62], [1.92, 7.3, 10.54], [7.28, 10.2, 10.73], [4.8, 6.9, 10.73], [6.04, 8.55, 10.71], [4.41, 9.79, 11.0], [3.16, 6.36, 11.89], [6.12, 8.49, 12.81], [1.51, 5.82, 13.02], [3.23, 8.09, 13.02], [4.47, 9.74, 13.02], [2.83, 10.98, 13.24], [7.37, 7.55, 14.17], [4.54, 9.69, 15.1], [5.73, 7.02, 15.31], [7.42, 9.28, 15.3], [2.89, 10.93, 15.3], [2.85, 6.64, 15.52], [5.78, 8.76, 16.46], [2.94, 10.87, 17.36], [4.13, 8.24, 17.62], [5.82, 10.5, 17.59], [2.92, 6.57, 17.61], [7.03, 7.81, 17.77], [4.17, 9.99, 18.77], [2.98, 6.6, 19.7], [2.45, 9.41, 19.75], [5.88, 6.1, 19.96], [6.98, 7.76, 19.78], [5.36, 9.19, 20.25], [2.89, 6.55, 35.69], [3.58, 3.0, 35.11], [1.68, 4.48, 34.72], [4.62, 5.21, 33.94], [5.59, 2.92, 33.33], [2.75, 3.69, 32.59], [6.58, 5.17, 32.29], [3.78, 5.91, 31.34], [4.72, 3.64, 30.99], [1.86, 4.4, 30.11], [5.64, 5.84, 29.75], [5.76, 2.88, 28.84], [3.84, 4.38, 28.54], [6.76, 5.13, 27.62], [4.75, 6.57, 27.26], [4.88, 3.62, 26.35], [2.86, 5.05, 26.0], [5.83, 5.8, 25.09], [1.05, 3.58, 24.76], [3.99, 4.34, 23.89], [4.9, 2.03, 23.52], [4.99, 6.58, 22.65], [5.86, 4.18, 22.16], [3.31, 4.89, 21.54], [5.87, 2.84, 35.69], [3.41, 10.42, 35.11], [4.67, 0.77, 34.72], [1.82, 1.5, 33.94], [5.41, 10.35, 33.33], [5.73, -0.03, 32.59], [3.78, 1.46, 32.29], [0.98, 2.2, 31.34], [4.54, 11.06, 30.99], [4.85, 0.69, 30.11], [2.84, 2.13, 29.75], [5.58, 10.3, 28.84], [1.03, 0.67, 28.54], [3.96, 1.42, 27.62], [1.95, 2.86, 27.26], [4.71, 11.04, 26.35], [5.85, 1.34, 26.0], [2.98, 2.07, 25.09], [6.68, 10.97, 24.75], [1.19, 0.61, 23.86], [4.83, 9.45, 23.52], [2.19, 2.76, 22.64], [2.92, 0.3, 22.05], [5.96, 1.83, 21.33], [5.69, 10.26, 35.69], [6.39, 6.71, 35.11], [4.49, 8.19, 34.72], [7.42, 8.92, 33.94], [2.61, 6.63, 33.33], [5.55, 7.4, 32.59], [3.6, 8.88, 32.29], [6.58, 9.62, 31.34], [1.74, 7.35, 30.99], [4.67, 8.11, 30.11], [2.66, 9.55, 29.75], [2.78, 6.59, 28.84], [6.64, 8.09, 28.54], [3.78, 8.84, 27.62], [7.55, 10.28, 27.26], [1.92, 7.33, 26.37], [5.67, 8.77, 26.06], [2.88, 9.54, 25.09], [3.85, 7.28, 24.75], [6.83, 8.09, 24.07], [1.95, 5.81, 23.38], [7.78, 10.28, 22.51], [3.43, 8.24, 21.84], [6.92, 7.87, 21.68]], "largest_force_eV_per_A": 0.036}, "notes_on_the_results": {"warnings": ["The interface has rearranged, moving an atom of Si in TiSi₂ by 1.5 Å. The work includes that, and another search could end elsewhere."]}, "run_times": ["structure search with the learned potential PET-MAD and D3 (144 atoms): 255 s on 16 vCPUs (AMD EPYC).", "r²SCAN+rVV10 relaxation of a slab in our DFT code, 5 runs (72 to 144 atoms): 60 to 454 s each on 16 vCPUs (AMD EPYC, Intel Xeon).", "r²SCAN+rVV10 single point of a slab in our DFT code, 5 runs (72 to 144 atoms): 50 to 382 s each on 16 vCPUs (AMD EPYC, Intel Xeon)."]}